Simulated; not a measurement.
{"formula": "HoN", "space_group": "Fm-3m", "property": "relaxed structure and ground state", "method": {"name": "revPBE+D3", "program": "our DFT code", "in_general": "The crystal is relaxed with density functional theory in our DFT code, a plane-wave PAW code, using revPBE+D3, with spin. That is revPBE, a GGA functional, with the D3(BJ) correction for dispersion forces. DFT starts from a learned potential's guess (PET-MAD or PET-OMat) where that lies near the starting structure, and from the starting structure too where the guess goes far. A few collinear magnetic orders are tried wherever a moment survives, and the relaxation keeps the starting symmetry unless such an order lowers it. All this is at 0 K, for perfectly ordered crystals, without zero-point energy, spin–orbit coupling or a Hubbard U.", "caveats": ["Holding 4f in the core can leave false steps in formation energy against La and Lu, which keep it in the valence. We haven't measured them in revPBE+D3. A frozen 4f shell overstates the lanthanides' contraction. In our r²SCAN tests against measured cells, insulators' volumes were typically 2% too large with Pr or Nd and 1 to 2% too small with Dy to Tm, against 0.5% too large with Y, La or Lu.", "Our PAW files hold the 4f electrons of Ho in the core, as those of a trivalent ion, so its 4f moments and levels are left out unless a method treats that shell by name."]}, "notes": ["Ho is calculated as trivalent, with its 4f electrons held in the core, so their moment and levels are left out. Its PAW file is pslibrary's, regenerated by Quantum ESPRESSO 7.5's atomic code with an added f projector that was set by agreement with VASP.", "Holding 4f in the core can leave false steps in formation energy against La and Lu, which keep it in the valence. We haven't measured them in revPBE+D3. A frozen 4f shell overstates the lanthanides' contraction. In our r²SCAN tests against measured cells, insulators' volumes were typically 2% too large with Pr or Nd and 1 to 2% too small with Dy to Tm, against 0.5% too large with Y, La or Lu."], "structure": {"cell": {"a": 4.834}, "sites": [["Ho", "4a", 0, 0, 0], ["N", "4b", 0.5, 0.5, 0.5]], "relaxed_in": "revPBE+D3", "starting_structure": "a measured one from the Crystallography Open Database", "before_relaxation": {"space_group": "Fm-3m", "cell": {"a": 4.87}, "sites": [["Ho", "4a", 0, 0, 0], ["N", "4b", 0.5, 0.5, 0.5]]}}, "values": {"volume_Å3_per_atom": 14.12, "density_g_per_cm3": 10.52, "formation_energy_eV_per_atom": -1.855, "band_gap_eV": 0.06, "least_direct_gap_eV": 0.44, "magnetic_order_without_4f_moments": "none"}, "measured": ["Measured at an unlisted temperature: a = 4.870 Å (Child et al., Physical Review 131, 922, 1963; COD 1537714). The relaxed volume is 2.2% smaller."], "notes_on_the_results": {"notes": ["Relaxed HoN: space group Fm-3m, 2 atoms in the primitive cell, 14.12 Å³ per atom, 10.52 g/cm³", "Neighbours: Ho has 6 N at 2.42 Å and 12 Ho at 3.42 Å [HoN₆ octahedron]. N has 6 Ho at 2.42 Å.", "Formation energy: −1.855 eV per atom, from hcp Ho (space group P6_3/mmc) and N₂ molecules.", "Magnetism: no moments. No lower state came from starting with parallel spins. Ho's 4f moment is left out, since its 4f electrons are held in the core.", "Band gap (revPBE+D3): 0.06 eV, indirect, from Γ to X. The least direct gap is 0.44 eV, at X."]}, "run_times": {"this_calculation": ["Our DFT code, revPBE+D3 single point, 5 runs (2 atoms): from 1 s (7×7×7 k-mesh, spin-polarised) to 1 s (12×12×12 k-mesh, spin-polarised, light settings) on 4 vCPUs (AMD EPYC), summing to 5 s.", "Our DFT code, revPBE+D3 relaxation, 2 runs (2 atoms, 4 steps): 1 s (9×9×9 k-mesh) and 4 s (19×19×19 k-mesh) on 4 vCPUs (AMD EPYC).", "Our DFT code, revPBE+D3 single point with band energies, 2 runs (2 atoms, 12×12×12 k-mesh): 1 s (bands at 233 k-points) and 1 s (bands at 13 k-points) on 4 vCPUs (AMD EPYC).", "s-dftd3, D3 dispersion energies at several volumes (2 atoms): 1 s on 4 vCPUs (AMD EPYC).", "Together these used 52 vCPU-seconds."]}}